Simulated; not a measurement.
{"film": "amorphous In–Zn oxide (In:Zn = 1:1)", "defect": "an oxygen vacancy", "method": "Plane-wave PAW DFT in VASP 6.6.1, with the potentials In_d, Ga_d_GW, Zn, O and H, at 450 eV, in a periodic amorphous cell of about 72 metal atoms, made self-consistent at the one k-point (¼, ¼, ¼). Each run begins with a rough one in PBEsol, which in a charged cell gives a BRMIX warning, as it starts from neutral atoms. Every run is a single point at a structure that r²SCAN relaxed in our DFT code, in a cell that a learned potential had quenched. A defect's structure is a minimum from a search about one site. It needn't be the lowest there, nor its charge the stable one. The cell has one defect for about 100 O, and a uniform background cancels any charge. Its O are matched to the perfect film's by the least movement, which also names any vacant site, and a distance from the defect is from the nearest of that site and its H. r²SCAN and LAK are meta-GGAs, and HSE06 is a screened hybrid. A shift is a core electron's binding energy, as XPS sees it, less its element's mean in the perfect cell. An initial-state shift has no hole, and is that of the depth of r²SCAN's 1s level, for the metals too. A shift with the hole comes from the cost in total energy of taking an electron from one atom's O 1s, In 3d, Ga 2p or Zn 2p shell and out of the cell, while the valence electrons relax, without spin, and the atoms and the other core electrons are held. That cost less the 1s level's depth is set against its mean over eight O, or two atoms of that metal, drawn at random from the perfect cell, and the difference is added to the initial-state shift. A defect's cell is aligned with the perfect one on the levels of the half of the atoms that lie furthest from the defect. The atoms described are any hydroxyl's O, the nearest metal to any H on metal and, where electrons are trapped, the nearby metal or pair of metals whose spheres gain most s electrons in r²SCAN. Beside an H, those must also match the metals that hold the electrons in our DFT code. If that leaves no O or no metal, the most changed one is added, which is that within 4 Å whose 1s level the defect moves most, up or down. In, Ga and Zn count as bonded to O within 2.65, 2.35 and 2.5 Å, and to H within 2.45, 2.2 and 2.25, and H to O within 1.3.", "film's_making": "The film is modelled by 7 cubic, periodic and stoichiometric cells of 162 atoms, with no surface and no hydrogen of their own. A learned potential cooled each from a melt, at 10 K/ps from 1,900 to 700 K, at no pressure. 5 more of this film's cells were dropped for beginning to crystallise. r²SCAN relaxed the cells to zero pressure, though a cube keeps a shear stress of about 1 GPa, and aged them: it put a vacancy (neutral, and +2) or a proton at each O, or a hydride beside each metal atom, relaxed, undid that and relaxed again, and kept any form that was over 0.04 eV lower with no O–O or metal–metal bond. A wider search can still find lower ones. A sputtered or ALD film isn't made so, and its structure may differ.", "known_errors": "An initial-state shift can have the wrong sign beside a defect: in our first 450 or so defects, r²SCAN's hole added 0.4 to 1.0 eV at a hydroxyl, and took 0.3 to 1.0 eV from a metal with trapped electrons, 0.2 ± 0.1 from a hydride's metal and 0.1 ± 0.2 from an O beside a vacancy. Beside a charged defect that was alone, with no free carriers, the shifts would be roughly 0.2 eV higher for each positive charge and lower for each negative one, which can be 100% of them, and that isn't added. The few drawn atoms leave the zero of the shifts with a hole unsure by about 0.04 eV, or 8% of a shift of 0.5 eV. In five defects' cells, a cutoff of 600 eV or four k-points moved r²SCAN's shifts by at most 0.01 eV, or 2% of their mean size. Between gases, such shifts were within about 5% of those of PySCF with all electrons, though each metal had only two or three gases. No larger cell was tried, and no second code has repeated a film.", "lab_check": "Against hydroxyls' measured O 1s shifts in eight crystalline hydroxides and oxyhydroxides, r²SCAN's were 14% (0.16 eV) off on average, mostly too small, which passes our bar of 25%. LAK's and HSE06's were 12% off. In amorphous InGaZnO₄, ZnGa₂O₄ and ZnAl₂O₄, seven separations of O 1s from a metal's line, less the same in that metal's own oxide, were 92% (0.23 eV) off in r²SCAN, which misses that bar, though the sources themselves scatter by 0.1 to 0.3 eV. The shifts of metal–metal bonds in GaSe and InSe had the right sign and were 33% too small, but are too few for a test. No shift at a vacancy or a hydride was checked.", "series": "XPS shifts: oxygen vacancies in amorphous In–Zn oxide (In:Zn = 1:1)", "cell": {"name": "cell 3, site 90", "atoms_with_no_defect": "In36 Zn36 O90", "side_Å": 12.68, "film's_density_g/cm³": 6.32}, "charge": "+2", "metals_about_the_vacant_site_in_the_perfect_film": "In4", "atoms_within_4_Å_of_the_defect_or_described_below,_by_their_numbers_in_this_cell,_xyz_in_Å": "the vacant site: 0.00 0.00 0.00; O 128: -0.31 -0.33 1.62; In 31: -1.93 0.32 0.68; O 79: -0.75 -1.42 -1.43; In 32: 0.85 -0.30 -2.13; In 35: -0.36 -2.27 0.45; O 81: 2.27 0.29 -0.78; O 88: 0.20 2.40 -0.25; In 0: 1.66 0.02 1.95; O 150: 1.76 -1.92 0.82; Zn 66: -1.05 2.15 -1.75; O 129: -2.61 1.29 -0.97; O 135: -2.47 -1.72 1.12; In 34: 2.33 2.42 -0.41; O 101: 0.07 1.24 -3.19; O 143: 2.34 1.95 1.75; In 12: 3.51 -1.33 -0.20; Zn 64: -0.73 3.84 0.66", "about_this_form": ["A wider search in r²SCAN has since found a lower form at this site and charge."], "atoms": [{"line": "O 1s of atom 88", "is": "the most changed O within 4 Å", "neighbours_(and_how_many_O_each_metal_has)": "Zn at 1.94 Å (4 O), Zn at 1.97 Å (4 O), In at 2.13 Å (6 O)", "from_the_defect_Å": 2.43, "in_the_perfect_film": "Zn at 1.98 Å (4 O), Zn at 2.00 Å (4 O), In at 2.14 Å (6 O), Zn at 2.16 Å (4 O)", "moved_from_there_Å": 0.92, "initial-state_shift_in_r²SCAN_eV": -0.53, "of_which_the_change_from_the_perfect_film_eV": -0.44, "shift_with_the_hole_eV": {"r²SCAN": -0.66, "LAK": -0.65, "HSE06": -0.7}}, {"line": "In 3d of atom 31", "is": "the most changed metal within 4 Å", "neighbours": "O at 1.99, 2.02, 2.09 and 2.16 Å; nearest metal In at 3.04 Å", "from_the_defect_Å": 2.07, "in_the_perfect_film": "O at 2.09, 2.09, 2.11, 2.12 and 2.16 Å; nearest metal Zn at 3.08 Å", "moved_from_there_Å": 0.16, "initial-state_shift_in_r²SCAN_eV": 0.26, "of_which_the_change_from_the_perfect_film_eV": 0.51, "shift_with_the_hole_eV": {"r²SCAN": 0.32, "LAK": 0.27, "HSE06": 0.33}}], "other_atoms_within_4_Å": {"columns": "the atom (and its neighbours), its distance from the defect in Å, its initial-state shift in r²SCAN, and the change in that from the perfect film, in eV", "rows": ["O 128 (In3, was In2Zn) 1.68 -0.13 0.41", "O 79 (In3, was In4) 2.15 0.46 0.20", "In 32 (4 O, was 5 O) 2.31 0.05 0.24", "In 35 (6 O) 2.34 -0.11 -0.15", "O 81 (In3, was In3Zn) 2.42 0.10 -0.22", "In 0 (5 O) 2.56 0.19 -0.12", "O 150 (In4) 2.72 0.13 -0.21", "Zn 66 (4 O) 2.97 -0.34 -0.09", "O 129 (In2Zn2) 3.06 0.21 0.19", "O 135 (In3Zn) 3.21 0.19 -0.30", "In 34 (6 O) 3.38 -0.10 -0.16", "O 101 (In3Zn) 3.42 -0.02 0.05", "O 143 (In3Zn) 3.52 0.24 -0.29", "In 12 (5 O) 3.76 0.38 -0.13", "Zn 64 (4 O) 3.97 -0.29 -0.26"]}, "initial-state_shifts_in_r²SCAN_of_the_cell's_89_O": {"mean_change_from_the_perfect_film_of_the_9_within_4_Å_eV": -0.07, "greatest_eV": {"here": 0.86, "at_the_same_sites_in_the_perfect_film": 0.83}, "number_over_+0.8_eV": {"here": 2, "at_the_same_sites_in_the_perfect_film": 1}}, "rough_addition_to_the_shifts_beside_the_defect_if_it_were_alone,_with_no_background_or_free_carriers,_as_a_point_charge_in_the_film's_calculated_static_permittivity_eV": 0.36, "mean_seconds_for_one_hole_on_16_vCPUs,_with_the_last_two_starting_from_r²SCAN's_orbitals": {"the start in PBEsol": 296, "r²SCAN": 550, "LAK": 519, "HSE06": 2466}, "run_times": ["r²SCAN ground state, with core levels and field gradients, in VASP, 2 runs (161 to 162 atoms): 647 to 919 s each on 16 vCPUs (AMD EPYC).", "single points with a core hole in r²SCAN, then LAK, then HSE06, in VASP, 2 runs (161 atoms): 3,353 to 4,310 s each on 16 vCPUs (AMD EPYC, Intel Xeon).", "LAK ground state, with core levels and field gradients, in VASP (161 atoms): 589 s on 16 vCPUs (AMD EPYC).", "HSE06 ground state, with core levels and field gradients, in VASP (161 atoms): 2,708 s on 16 vCPUs (Intel Xeon)."]}